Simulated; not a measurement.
{"formula": "CaPd4In6", "space_group": "I-42m", "property": "relaxed structure and formation energy", "method": {"name": "r²SCAN", "program": "dft", "known_error": "On alloys and other crystals with few anions or none in our tests, it missed measured formation enthalpies by 0.05 eV per atom and volumes by 1.5% on average. Its competing phases and elements may have used any of our builds. Put on one zero, their energies agreed within 0.13 meV per atom in nine of ten, but about one magnetic run in fifty ended in another state."}, "notes": ["A learned potential took the relaxation's first steps, and DFT finished it. No distortion of lower symmetry was looked for, except any that an order of spins or orbitals brings, so the crystal may be unstable against one.", "The hull is built from a list of measured and predicted phases of these elements, in the same method. Most of those were relaxed by a learned potential and then loosely by DFT, which in a few left the potential's cell as it was.", "In our tests the cohesive energies of 22 transition metals missed by 0.4 eV per atom on average, and a compound carries its elements' errors in proportion.", "The states at the Fermi level are averaged over about 0.1 eV.", "A label such as In1 counts that element's sites, in the structure's order.", "The formation energy is relative to fcc Ca, fcc Pd (ferromagnetic in r²SCAN, unlike the real metal; the moments lower that metal by about 10 meV per Pd atom) and tetragonal In.", "Our list of phases has no other structure of this formula, so none was compared."], "values": {"formation_energy_eV_per_atom": -0.573, "energy_above_hull_meV_per_atom": 45, "cohesive_energy_eV_per_atom": 3.56, "band_gap_eV": 0.0, "states_at_fermi_level_per_eV_per_atom": 0.52, "unenhanced_sommerfeld_coefficient_mJ_per_K2_per_mol_of_atoms": 1.21, "density_g_per_cm3": 7.88, "volume_Å3_per_atom": 22.13, "magnetic_order": "none", "dimensions_of_bonding": 3, "is_polar": false, "nearest_neighbours_Å": {"Pd–In": 2.64, "Ca–Pd": 3.28}, "neighbours": {"Ca": "4 Pd at 3.28 Å and 12 In (4 at 3.39, 4 at 3.49 and 4 at 3.83 Å)", "Pd": "6 In at 2.64 to 2.80 Å, 2 Pd at 2.88 Å and 1 Ca at 3.28 Å", "In1": "4 Pd at 2.68 Å, 4 In at 3.30 Å and 2 Ca at 3.49 Å", "In2": "4 Pd (1 at 2.64, 2 at 2.77 and 1 at 2.80 Å), 3 In (2 at 3.30 and 1 at 3.42 Å) and 2 Ca at 3.39 and 3.83 Å [4 more In at 3.76 Å]"}, "lowest_mixture_of_other_formulas": [{"formula": "Pd2In3", "space_group": "P-3m1", "share_of_atoms": 0.606, "formation_energy_eV_per_atom": -0.556, "structure_is_from": "the Materials Project"}, {"formula": "CaPdIn2", "space_group": "Cmcm", "share_of_atoms": 0.303, "formation_energy_eV_per_atom": -0.715, "structure_is_from": "the Materials Project"}, {"formula": "CaPd3In2", "space_group": "P6mm", "share_of_atoms": 0.091, "formation_energy_eV_per_atom": -0.715, "structure_is_from": "our own calculations"}], "energy_above_that_mixture_meV_per_atom": 45}, "structure": {"cell": {"a": 6.987, "c": 9.972}, "sites": [["Ca", "2a", 0, 0, 0], ["Pd", "8i", 0.1766, 0.1766, 0.4253], ["In", "4c", 0, 0.5, 0], ["In", "8i", 0.1732, 0.1732, 0.706]], "relaxed_in": "r²SCAN", "before_relaxation": {"source": "a calculated one from the Alexandria database", "space_group": "I-42m", "cell": {"a": 7.034, "c": 10.097}, "sites": [["Ca", "2a", 0, 0, 0], ["Pd", "8i", 0.176, 0.176, 0.4257], ["In", "4c", 0, 0.5, 0], ["In", "8i", 0.1746, 0.1746, 0.7066]]}}, "notes_on_the_results": {"notes": ["No lower state came from starting with parallel spins."]}, "run_times": {"relaxation_and_ground_state": ["The learned potential PET-MAD, first guess at the structure, which DFT may not use (11 atoms): 17 s on 4 vCPUs (Intel Xeon).", "r²SCAN single point, 5 runs (11 atoms): from 13 s (5×5×5 k-mesh, light settings) to 36 s (5×5×5 k-mesh, spin-polarised, light settings) on 4 vCPUs, summing to 2.0 min.", "r²SCAN relaxation (11 atoms, 200 k-points, 4 steps): 11 s on 16 vCPUs (AMD EPYC).", "r²SCAN single point with band energies (11 atoms, 200 k-points, bands at 106 k-points): 16 s on 16 vCPUs (AMD EPYC).", "Together these used 16 vCPU-minutes."]}}